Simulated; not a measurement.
{"material": "amorphous SiO₂/largely crystalline HfO₂ with an oxide layer of 75% Sc and 25% Ge", "family": "dipole layers between amorphous silica and largely crystalline hafnia", "design": {"dopant": "Ge", "codopant": "Sc", "share": 75}, "added_cations_1e14_per_cm2": {"Ge": 1.81, "Sc": 5.44}, "method": "Learned potentials made this structure. NEP89 quenched the two films, and PET-MAD relaxed them, and then, with every mass set to 25 u, melted the middle of the stack at 5000 K, held it at 3200 K for 4.5 ps, cooled it to 1400 K in 9 ps and then to 100 K, and relaxed it. r²SCAN at 500 eV (PAW, Γ point, dipole correction) then relaxed it for up to 12 steps, towards 0.12 eV/Å. Atoms tagged 0 stayed where the potentials put them, and those tagged 2 moved as one body. The undoped stacks' and crystalline oxides' values were calculated beforehand in the DFT code, with the same PAW files. A threshold shift is the vacuum step of a blank, which is the same stack with a layer of HfO₂, less this stack's.", "check_against_measurements": "This method missed its check: for six elements, differences between mean shifts were 0.32 V off, where 0.25 was allowed and predicting no change gives 0.44. That supports a large change's direction, and not its size. The other quantities are unchecked. No measured shift was compared for Ge. Measured with Sc alone, in other stacks: −0.05 V for a whole film of its oxide, with fixed charge taken out (Adachi et al., ECS Transactions 11(4), 157, 2007).", "limits": "There is no silicon channel, gate metal or fixed charge, and the layer was put at the interface by hand. The potentials have no explicit long-range electrostatics. PET-MAD's energies favour large dipoles more than r²SCAN's do, so it probably exaggerates differences between layers. The slab's free faces can set its gap. The melt's height is fixed by an assumed volume for each oxide, which the added thickness mostly repeats.", "note": "This is one small glass. Its step scatters from glass to glass by 0.6 to 1.2 V, depending on the layer, so only the mean of many is a prediction. A state's shares are as the DFT code divides it among the atoms, and another division would give other shares.", "zero_of_the_shifts": "The blank only adds HfO₂ to HfO₂, which should shift nothing, yet its vacuum step lies 0.26 ± 0.05 V from that of the stack with no layer, for an unknown cause. So the zero of these shifts is unsure by about that much, and those from the blank were mostly more negative than the measured ones. This layer's mean shift is negative from the blank and positive from the stack with no layer, so the calculation doesn't show which way it moves a threshold.", "threshold_shift_of_all_cells_V": {"mean": -0.05, "standard_error": 0.074, "cells": 128, "mean_from_the_stack_with_no_layer": 0.215}, "r2SCAN": {"vacuum_step_hafnia_less_silica_eV": -2.08, "slab_gap_eV": 4.022, "highest_filled_state_shares": {"O": 0.96, "Si": 0.04, "Hf": 0.0, "Sc": 0.0, "Ge": 0.0}, "lowest_empty_state_shares": {"O": 0.45, "Si": 0.0, "Hf": 0.54, "Sc": 0.01, "Ge": 0.0}, "threshold_shift_V": 0.521, "largest_force_left_eV_per_angstrom": 0.074, "dopants": {"Ge": {"effective_coordination_number": 3.96, "oxygen_bond_angstrom": 1.749, "share_of_its_oxygens_on_Si": 0.5, "share_of_its_oxygens_on_Hf": 0.38}, "Sc": {"effective_coordination_number": 5.02, "oxygen_bond_angstrom": 2.085, "share_of_its_oxygens_on_Si": 0.09, "share_of_its_oxygens_on_Hf": 0.83}}, "Si_O_Si_bridges": 45, "oxygens_on_one_Si": 7, "O_O_bonds": 0}, "structure_from_the_learned_potentials": {"cell_angstrom": [10.5, 10.5, 29.0], "elements": "O O Si O O O O Si Si O O Si O O O Si O O Si Si Si O O Si O O O Si O O Si Si O O O O O Si Si O O O Si Si O O Si O O Si O O O O O O O O O Si O Si Si O O O O Si Si O O Si O Hf O Hf O Hf Hf O O Hf Hf O O O O Hf O O O O O O O Hf O Hf O Hf O Hf O O Hf O O Hf O O O Hf O Hf O O O O O Hf O O O Hf O O O O Hf Hf O Hf Hf Hf O O O Hf O O O O O Hf O O O O Sc Sc Ge O O O O Ge O Sc O O O O Sc Sc Sc", "tags": "011101000101001110010010000011001100010010101110111010100001101011110111112211121121222211222112111112122111222222221111121112121221121222211222111111111111111111111", "positions_angstrom": [[2.293, 9.936, 7.279], [7.715, 0.709, 10.187], [6.121, 7.83, 12.294], [2.544, 5.695, 10.764], [10.026, 10.475, 7.484], [9.197, 9.012, 10.811], [7.614, 9.796, 6.175], [3.198, 8.731, 6.684], [0.568, 2.601, 8.752], [4.026, 1.111, 12.592], [9.346, 1.275, 5.387], [4.574, 10.262, 11.883], [1.461, 1.271, 8.76], [9.196, 4.045, 5.518], [5.924, 2.82, 12.162], [6.707, 6.215, 9.86], [7.79, 7.714, 12.589], [6.15, 9.936, 8.331], [1.002, 10.329, 8.178], [7.156, 3.84, 11.913], [3.392, 6.002, 7.56], [3.493, 7.612, 7.837], [10.165, 6.904, 12.043], [0.441, 7.893, 5.884], [5.853, 1.203, 6.369], [0.282, 7.858, 7.526], [1.754, 5.787, 7.627], [6.083, 5.442, 6.826], [8.231, 6.75, 10.068], [5.023, 0.235, 10.425], [0.398, 6.431, 8.336], [9.341, 2.633, 6.308], [6.692, 4.786, 10.651], [3.637, 3.352, 11.034], [2.081, 8.043, 5.612], [0.166, 2.857, 7.21], [4.703, 9.292, 6.202], [2.943, 4.358, 9.927], [6.062, 10.117, 6.714], [10.09, 9.16, 5.303], [3.985, 3.36, 13.824], [6.029, 2.026, 8.83], [1.276, 5.841, 13.945], [9.2, 10.286, 6.079], [0.908, 9.54, 9.63], [1.538, 3.704, 9.427], [0.068, 9.842, 10.989], [9.614, 5.577, 7.74], [10.124, 0.869, 11.233], [4.336, 2.7, 12.361], [9.628, 2.566, 9.448], [6.267, 6.156, 8.269], [5.385, 6.934, 13.376], [4.55, 5.86, 6.359], [0.739, 9.43, 12.402], [10.116, 6.56, 5.372], [7.469, 5.895, 6.053], [5.995, 3.833, 6.83], [8.076, 2.392, 7.287], [6.267, 0.571, 9.484], [3.382, 9.172, 11.879], [9.087, 5.544, 6.164], [8.913, 1.728, 10.611], [3.85, 4.76, 8.53], [2.02, 7.023, 12.945], [0.906, 4.927, 12.624], [5.854, 7.307, 10.758], [1.057, 6.102, 11.434], [6.465, 2.39, 7.312], [8.393, 2.855, 11.607], [0.43, 6.448, 9.908], [8.885, 7.532, 11.323], [6.45, 4.872, 20.044], [7.374, 0.688, 15.886], [4.584, 0.527, 21.688], [8.076, 1.789, 23.267], [8.22, 2.395, 16.357], [1.05, 8.616, 19.132], [1.597, 3.555, 16.285], [6.322, 2.94, 23.696], [2.172, 4.98, 14.954], [8.668, 8.305, 14.854], [9.822, 4.375, 22.164], [5.471, 1.952, 19.077], [4.584, 5.777, 21.682], [9.829, 0.499, 23.641], [1.073, 0.533, 21.683], [4.578, 7.037, 23.264], [1.778, 1.627, 15.902], [6.889, 7.262, 18.932], [9.832, 8.19, 23.694], [8.079, 8.505, 21.88], [4.581, 8.504, 21.875], [4.166, 10.317, 17.41], [4.376, 5.391, 18.395], [4.577, 1.789, 23.267], [6.038, 4.424, 15.567], [5.121, 6.521, 19.767], [8.553, 5.035, 17.785], [4.138, 3.322, 18.804], [1.837, 8.406, 17.273], [1.074, 1.79, 23.265], [7.309, 10.293, 17.645], [1.073, 3.257, 21.874], [1.075, 7.04, 23.26], [2.593, 9.758, 20.06], [2.463, 9.38, 14.689], [9.974, 6.271, 16.741], [6.333, 0.499, 23.638], [4.576, 3.251, 21.872], [2.826, 5.747, 23.626], [9.829, 9.627, 22.167], [8.072, 5.783, 21.683], [2.825, 4.37, 22.162], [8.074, 3.256, 21.876], [1.068, 5.78, 21.68], [1.031, 0.061, 18.072], [2.937, 1.755, 19.349], [10.122, 6.904, 18.952], [2.38, 10.297, 16.467], [2.79, 4.298, 20.093], [2.826, 8.187, 23.692], [2.23, 6.988, 19.514], [4.44, 0.197, 19.424], [1.409, 5.532, 17.442], [6.327, 5.748, 23.64], [9.795, 4.51, 20.064], [6.326, 8.189, 23.697], [0.935, 1.292, 19.558], [6.332, 9.623, 22.169], [8.084, 0.532, 21.685], [1.127, 5.28, 19.479], [8.23, 5.894, 19.558], [6.325, 4.374, 22.166], [8.63, 10.273, 14.69], [9.824, 2.941, 23.694], [2.826, 0.498, 23.634], [8.078, 7.037, 23.268], [2.825, 2.939, 23.692], [0.91, 3.129, 18.306], [9.932, 9.686, 20.021], [1.078, 8.507, 21.87], [9.823, 5.749, 23.636], [2.829, 9.623, 22.167], [8.152, 6.214, 15.437], [5.682, 1.58, 15.301], [3.762, 3.293, 16.757], [0.174, 6.672, 14.804], [5.921, 8.628, 17.498], [3.156, 6.913, 17.518], [4.882, 3.127, 15.329], [5.837, 9.432, 12.5], [6.842, 8.5, 15.584], [6.251, 9.892, 20.057], [7.604, 4.563, 13.269], [2.198, 8.808, 13.095], [10.146, 4.115, 15.99], [8.127, 0.138, 19.527], [9.526, 8.193, 16.586], [4.462, 8.149, 18.836], [4.73, 7.302, 16.397], [9.4, 1.703, 19.244], [9.351, 3.17, 17.873], [6.004, 6.52, 15.159], [8.093, 4.227, 15.129]]}, "structure_after_r2SCAN": {"cell_angstrom": [10.5, 10.5, 29.0], "elements": "O O Si O O O O Si Si O O Si O O O Si O O Si Si Si O O Si O O O Si O O Si Si O O O O O Si Si O O O Si Si O O Si O O Si O O O O O O O O O Si O Si Si O O O O Si Si O O Si O Hf O Hf O Hf Hf O O Hf Hf O O O O Hf O O O O O O O Hf O Hf O Hf O Hf O O Hf O O Hf O O O Hf O Hf O O O O O Hf O O O Hf O O O O Hf Hf O Hf Hf Hf O O O Hf O O O O O Hf O O O O Sc Sc Ge O O O O Ge O Sc O O O O Sc Sc Sc", "tags": "011101000101001110010010000011001100010010101110111010100001101011110111112211121121222211222112111112122111222222221111121112121221121222211222111111111111111111111", "positions_angstrom": [[2.293, 9.936, 7.279], [7.664, 0.672, 10.199], [5.992, 7.786, 12.183], [2.521, 5.649, 10.749], [10.026, 10.475, 7.484], [9.107, 8.883, 10.722], [7.614, 9.796, 6.175], [3.198, 8.731, 6.684], [0.568, 2.601, 8.752], [3.808, 0.993, 12.48], [9.346, 1.275, 5.387], [4.426, 10.183, 11.76], [1.461, 1.271, 8.76], [9.196, 4.045, 5.518], [5.787, 2.603, 12.037], [6.629, 6.128, 9.849], [7.66, 7.657, 12.515], [6.15, 9.936, 8.331], [1.002, 10.329, 8.178], [6.94, 3.723, 11.829], [3.392, 6.002, 7.56], [3.493, 7.612, 7.837], [10.064, 6.785, 12.03], [0.441, 7.893, 5.884], [5.853, 1.203, 6.369], [0.282, 7.858, 7.526], [1.754, 5.787, 7.627], [6.083, 5.442, 6.826], [8.176, 6.531, 10.111], [4.946, 0.221, 10.357], [0.398, 6.431, 8.336], [9.341, 2.633, 6.308], [6.456, 4.691, 10.596], [3.555, 3.246, 10.912], [2.081, 8.043, 5.612], [0.166, 2.857, 7.21], [4.703, 9.292, 6.202], [2.914, 4.339, 9.886], [6.062, 10.117, 6.714], [10.09, 9.16, 5.303], [3.799, 3.298, 13.652], [6.029, 2.026, 8.83], [1.155, 5.738, 13.863], [9.2, 10.286, 6.079], [0.844, 9.542, 9.617], [1.484, 3.745, 9.394], [-0.062, 9.773, 10.94], [9.614, 5.577, 7.74], [9.996, 0.784, 11.274], [4.187, 2.567, 12.241], [9.638, 2.511, 9.474], [6.267, 6.156, 8.269], [5.194, 6.851, 13.175], [4.55, 5.86, 6.359], [0.611, 9.312, 12.338], [10.116, 6.56, 5.372], [7.469, 5.895, 6.053], [5.995, 3.833, 6.83], [8.076, 2.392, 7.287], [6.229, 0.567, 9.477], [3.262, 9.059, 11.651], [9.087, 5.544, 6.164], [8.852, 1.705, 10.612], [3.85, 4.76, 8.53], [1.912, 6.922, 12.844], [0.839, 4.815, 12.542], [5.802, 7.303, 10.639], [1.017, 6.04, 11.404], [6.465, 2.39, 7.312], [8.276, 2.86, 11.552], [0.431, 6.495, 9.905], [8.809, 7.416, 11.29], [5.876, 4.59, 19.673], [7.038, 0.513, 15.61], [4.074, 0.323, 21.335], [7.566, 1.585, 22.914], [7.91, 2.19, 16.122], [0.515, 8.463, 18.669], [1.277, 3.398, 16.061], [5.812, 2.736, 23.343], [2.076, 4.948, 14.912], [8.407, 8.218, 14.664], [9.312, 4.17, 21.812], [5.155, 1.756, 18.845], [4.074, 5.572, 21.33], [9.319, 0.294, 23.288], [0.563, 0.328, 21.33], [4.068, 6.832, 22.911], [1.484, 1.512, 15.579], [6.418, 7.038, 18.607], [9.322, 7.985, 23.341], [7.57, 8.301, 21.528], [4.071, 8.299, 21.522], [3.835, 10.202, 17.118], [3.884, 5.297, 18.112], [4.067, 1.585, 22.914], [5.744, 4.303, 15.51], [4.63, 6.432, 19.456], [8.082, 4.759, 17.415], [3.891, 3.23, 18.65], [1.503, 8.288, 16.899], [0.564, 1.585, 22.913], [6.931, 10.143, 17.367], [0.563, 3.052, 21.521], [0.565, 6.836, 22.908], [2.05, 9.67, 19.686], [2.464, 9.283, 14.462], [9.609, 6.114, 16.482], [5.823, 0.294, 23.286], [4.066, 3.046, 21.519], [2.316, 5.543, 23.273], [9.319, 9.422, 21.814], [7.562, 5.578, 21.331], [2.315, 4.166, 21.809], [7.564, 3.051, 21.523], [0.558, 5.576, 21.328], [0.599, -0.064, 17.693], [2.61, 1.663, 19.084], [9.601, 6.659, 18.629], [2.074, 10.191, 16.175], [2.33, 4.157, 19.769], [2.316, 7.983, 23.339], [1.701, 6.894, 19.175], [4.019, 0.074, 19.12], [0.99, 5.357, 17.195], [5.817, 5.543, 23.287], [9.31, 4.284, 19.699], [5.816, 7.984, 23.344], [0.63, 1.094, 19.241], [5.822, 9.418, 21.817], [7.574, 0.327, 21.332], [0.676, 5.152, 19.193], [7.714, 5.61, 19.167], [5.815, 4.17, 21.814], [8.382, 10.159, 14.462], [9.314, 2.736, 23.341], [2.316, 0.293, 23.281], [7.568, 6.832, 22.915], [2.315, 2.734, 23.339], [0.55, 2.907, 18.003], [9.415, 9.431, 19.665], [0.568, 8.302, 21.517], [9.313, 5.544, 23.283], [2.319, 9.418, 21.814], [7.907, 6.114, 15.218], [5.372, 1.466, 15.086], [3.462, 3.105, 16.616], [0.028, 6.556, 14.683], [5.51, 8.507, 17.23], [2.743, 6.739, 17.112], [4.592, 3.018, 15.203], [5.678, 9.374, 12.428], [6.566, 8.39, 15.364], [5.785, 9.656, 19.713], [7.244, 4.467, 13.208], [2.116, 8.702, 12.9], [9.849, 3.951, 15.701], [7.691, -0.003, 19.21], [9.294, 8.086, 16.407], [3.976, 8.006, 18.503], [4.41, 7.156, 16.112], [9.062, 1.497, 19.016], [9.024, 2.944, 17.658], [5.758, 6.368, 14.948], [7.793, 4.051, 15.037]]}, "run_times": ["melt and quench of 2 cells with the learned potential PET-MAD, 64 runs (165 atoms): 1,991 to 5,880 s each on 4 vCPUs (AMD EPYC, Intel Xeon).", "r²SCAN relaxation, 128 runs (165 atoms): 129 to 1,307 s each on 16 vCPUs (AMD EPYC, Intel Xeon).", "HSE06 single point, 4 runs (165 atoms): 437 to 1,139 s each on 16 vCPUs (AMD EPYC, Intel Xeon)."]}